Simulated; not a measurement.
{"formula": "Ti2CoIrAs2", "space_group": "Pm", "property": "refractive index and optical absorption", "method": {"name": "r²SCAN by independent particles, moved to HSE06's gap, without excitons, local fields, phonons or spin–orbit coupling", "program": "dft", "known_error": "In our tests on 54 crystals with direct gaps over 1.2 eV, it missed the refractive index measured below the gap by 3% on average, while Abbe numbers were about a quarter too high, and absorption near the edge was often only half the measured."}, "notes": ["If p, d or f levels of Ir form a band edge, spin–orbit coupling mixes them, which can brighten a weak or forbidden transition, though not one that parity forbids.", "The onsets share the error of HSE06's gap. In our tests on eight compounds of Cr, Fe, Co or Ni without moments, HSE06's gap was always wider than the measured one, by 0.5 to 2.3 eV, about as much as it lay above plain r²SCAN's.", "The remaining notes are on the crystal's structure and ground state.", "r²SCAN puts the magnetic metals Cr, Fe and Co too low in energy beside many of their compounds, so one that has been made can seem unstable, most of all where that element is among its competing phases."], "caution": "Some of these results are doubtful; see the notes after them.", "values": {"refractive_index_at_long_wavelengths": 4.0, "electronic_permittivity": 16.0, "refractive_index_at_589_nm": 5.08, "refractive_index_at_589_nm_by_polarisation": {"at 3° from c": 5.07, "along b": 5.08, "nearly perpendicular to the bc plane": 5.09}, "birefringence_at_long_wavelengths": 0.029, "birefringence_at_589_nm": 0.02, "abbe_number": null, "onset_of_direct_absorption_at_1_per_μm_eV": 2.04, "onset_above_band_gap_eV": 0.65, "onset_of_direct_absorption_at_10_per_μm_eV": 2.38, "direct_absorption_at_589_nm_per_μm": 1.8, "efficiency_of_an_ideal_solar_cell_0.5_μm_thick_by_direct_absorption_percent": 14.6}, "structure": {"cell": {"a": 7.049, "b": 4.049, "c": 13.471, "beta": 99.66}, "sites": [["Ti", "1a", 0, 0, 0], ["Ti", "1a", 0.239, 0, 0.7489], ["Ti", "1a", 0.4857, 0, 0.4844], ["Ti", "1a", 0.7521, 0, 0.2481], ["Ti", "1b", 0.2323, 0.5, 0.246], ["Ti", "1b", 0.4768, 0.5, 0.9924], ["Ti", "1b", 0.7375, 0.5, 0.7439], ["Ti", "1b", 0.9874, 0.5, 0.4849], ["Co", "1a", 0.055, 0, 0.1846], ["Co", "1a", 0.2987, 0, 0.933], ["Co", "1a", 0.8031, 0, 0.4278], ["Co", "1b", 0.2996, 0.5, 0.4262], ["Ir", "1a", 0.5478, 0, 0.6773], ["Ir", "1b", 0.0504, 0.5, 0.6788], ["Ir", "1b", 0.5524, 0.5, 0.1828], ["Ir", "1b", 0.8018, 0.5, 0.9345], ["As", "1a", 0.1161, 0, 0.3677], ["As", "1a", 0.3539, 0, 0.1174], ["As", "1a", 0.6017, 0, 0.8708], ["As", "1a", 0.8599, 0, 0.6076], ["As", "1b", 0.1223, 0.5, 0.8724], ["As", "1b", 0.3583, 0.5, 0.6068], ["As", "1b", 0.6168, 0.5, 0.373], ["As", "1b", 0.8775, 0.5, 0.1253]], "relaxed_in": "r²SCAN", "starting_structure": "a calculated one from the Open Quantum Materials Database"}, "ground_state": {"method": "r²SCAN", "program": "dft", "energy_above_hull_meV_per_atom": 27, "magnetic_order": "none"}, "notes_on_the_results": {"notes": ["Every transition is moved up by 0.44 eV, which makes the least direct gap 1.63 eV, as in HSE06. The band gap in HSE06 is 1.39 eV, and without phonons nothing is absorbed between the two.", "The transition across r²SCAN's least direct gap, at Γ, is forbidden or nearly so: its Kane energy 2|p|²/m is under 0.01 eV. The first transition at that point whose mean Kane energy is 1 eV or more lies 1.05 eV higher.", "Direct absorption that is under 1 per μm, but can still matter in a thick piece, begins at the least direct gap of 1.63 eV.", "The polarisations' onsets lie close together: their spread, from where one reaches 1 per μm to where all do, is 0.06 eV.", "Up to 9 eV, the mean ε₂, smoothed by 0.1 eV, has peaks of 33 at 3.1 eV and 22 at 4.5 eV.", "Light of 589 nm lies above the direct gap, so the index there is the real part of a complex one, which we haven't tested and which can change fast with the wavelength. The mean index rises by 1.3261 from 656 to 486 nm, for an Abbe number of 3.1, which doesn't count, since the crystal absorbs at or near those wavelengths.", "Sunlight (AM1.5G) offers 33.1 mA/cm² above the band gap of 1.39 eV, of which a film 500 nm thick on a mirror, with no reflection at its front, absorbs 14.7 by direct transitions. With only the radiative loss of a perfect absorber with that gap, a film's efficiency would be 14.6%.", "Spin–orbit coupling, which is left out, narrows the least direct gap by 0.09 eV, and may move the onsets by as much.", "The remaining notes are on the crystal's structure and ground state.", "At its size, the gap in r²SCAN is typically 20 to 40% too narrow, by our tests, and can be under half the real one."]}, "run_times": {"this_property": ["HSE06 single point with band energies (24 atoms, 40 k-points, bands at 4 k-points): 61 s on 32 vCPUs (Intel Xeon).", "r²SCAN single point with independent-particle optics (24 atoms, 60 k-points, 30-point k-mesh for the optics, 334 bands, k·p interpolation between the k-points): 84 s on 16 vCPUs (AMD EPYC).", "r²SCAN single point with independent-particle optics (24 atoms, 60 k-points, 1 k-point for the optics, 112 empty bands): 75 s on 16 vCPUs (AMD EPYC).", "Together these used 75 vCPU-minutes."]}}